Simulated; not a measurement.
{"formula": "Ga2AlSb3", "space_group": "I-4m2", "property": "vacancy", "of": {"defect": "Ga vacancy", "charge": 0}, "method": {"name": "r²SCAN+rVV10 supercell, relaxed in a fixed cell", "program": "dft", "known_error": "In 25 pure metals the vacancy's energy was 0.3 eV from the measured one on average and up to 1.1 eV off, and five vacancies other than O's in compounds with a gap were 0.2 to 1.1 eV too low; no alloy or metallic compound was checked, and of magnetic compounds only two oxides, whose O vacancies were 0.3 and 0.9 eV too high."}, "notes": ["It is in a supercell of 60 atoms that repeats every 11.5 Å.", "In the compound the chemical potential of Ga is at most its element's, and wherever it is lower, the vacancy costs less by as much.", "This functional tends to spread holes that may really be localised, with a distortion and a deep level, and no starting structure was made to localise a single one.", "Only the neutral defect was calculated, though in a crystal with a gap a charged one may cost less.", "The values leave out spin–orbit coupling.", "The remaining notes are on the crystal's structure and ground state.", "Without spin–orbit coupling, a narrow gap in r²SCAN+rVV10 of a compound of Sb, Te, Hg or Tl can be too wide as well as too narrow.", "With spin–orbit coupling a gap in r²SCAN+rVV10 is usually too narrow, so it needn't be nearer the real one than the gap without."], "caution": "Some of these results are doubtful; see the notes after them.", "values": {"formation_energy_with_its_atom_put_in_its_element_eV": 2.48, "the_same_with_no_atom_moved_eV": 3.01, "element_as": "α-Ga (space group Cmce)", "change_of_net_moment_muB": null}, "structure": {"cell": {"a": 4.329, "c": 18.37}, "sites": [["Ga", "4e", 0, 0, 0.3328], ["Al", "2a", 0, 0, 0], ["Sb", "2c", 0, 0.5, 0.25], ["Sb", "4f", 0, 0.5, 0.584]], "relaxed_in": "r²SCAN+rVV10", "starting_structure": "a guess, made by putting other elements into another crystal's structure, and relaxing or resizing it with learned potentials"}, "ground_state": {"method": "r²SCAN+rVV10", "program": "dft", "energy_above_hull_meV_per_atom": 3, "magnetic_order": "none"}, "notes_on_the_results": {"notes": ["The energy with no atom moved is rough, since it adds the gain by relaxing as found on the relaxation's coarser k-points.", "Relaxing moves the nearest atoms: 4 Sb by 0.31 Å inwards on average.", "It has no moment in this cell, where both spins share an odd number of electrons equally, though a lone vacancy would have at least one unpaired. The crystal's gap in r²SCAN+rVV10 is 0.84 eV, and the vacancy leaves 3.0 holes in the valence band or near it. Electrons or holes crowd the band of so small a cell, and an estimate of that, 0.16 eV, has been taken off the energy. Even so, the vacancy's energy can lie 0.5 eV from a lone one's.", "The final run's finer k-points raised the vacancy's energy by 0.11 eV, which is included. A learned potential (PET-OMat) gave DFT its first guess, and found no other low minimum by pushing the atoms around this vacancy. From the undistorted crystal, DFT reached the same energy. Five further starting structures for DFT had a new bond between two of the vacancy's anions, or one anion moved into the empty site. Those gave no clearly lower form. Also relaxed: the same site from a starting structure with an anion in the empty site, 0.95 eV higher (its largest move is Sb's 2.25 Å and its shortest new contact is Sb–Sb at 2.87 Å); the same site from a starting structure with an anion in the empty site, 0.97 eV higher (its largest move is Sb's 2.28 Å and its shortest new contact is Sb–Sb at 2.88 Å)."]}, "run_times": {"this_property": ["The learned potential PET-OMat, relaxations of a supercell with a vacancy (59 atoms, 1 defect position): 33 s on 16 vCPUs (AMD EPYC).", "r²SCAN+rVV10 relaxation in a fixed cell, 9 runs (8 k-points): from 40 s (60 atoms, 4 steps) to 99 s (59 atoms, spin-polarised, 4 steps) on 16 vCPUs, summing to 10 min.", "r²SCAN+rVV10 single point, 16 runs (59 atoms): from 21 s (8 k-points) to 78 s (8 k-points, spin-polarised) on 16 vCPUs (AMD EPYC), summing to 16 min.", "r²SCAN+rVV10 single point, 2 runs (6 atoms): 14 s (80 k-points) and 32 s (240 k-points) on 4 vCPUs (AMD EPYC).", "Together these used 7.1 vCPU-hours.", "Its runs, timed or not, include those on the perfect crystal, but not any shared ones behind its element's energy."]}}